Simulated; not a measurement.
{"formula": "NiRh5Al4", "space_group": "P4/mmm", "property": "magnetocrystalline anisotropy and orbital moments", "method": {"name": "r²SCAN with spin–orbit coupling, in the projected form, by second variation, summed by tetrahedra", "program": "dft", "known_error": "On 20 ferromagnetic metals in our tests, given their measured structures and orders, it had the measured easy direction for 16 and the anisotropy constant within a factor of two for 10, but another order can reverse its sign. r²SCAN has no unique form for spins that can tilt. On 60 random magnets with small cells, in the DFT code but with smearing, older PAW data and coarser k-meshes, the spin–orbit part in its multicollinear form, which we trust less, differed from the projected form's by a median of 21%, and had the other sign for 6. In the projected form, second variation came within 10% of self-consistent runs for 56 of the 58 of those that had both."}, "notes": ["These values belong to the calculated collinear order, which may well not be the real one, and another order would have others.", "The anisotropy is for 0 K, and includes the dipolar energy. We haven't tested the orbital moments against measurements.", "An element's sites are numbered as they come in the structure.", "The remaining notes are on the crystal's structure and ground state.", "r²SCAN can give a metal moments that are too large, or that the real one lacks, and can choose the wrong order."], "caution": "The crystal's structure or ground state is in some doubt; see the notes after the results.", "values": {"anisotropy_constant_MJ_per_m3": 0.12, "anisotropy_energy_meV_per_magnetic_atom": 0.099, "easy_axis": "c", "direction_is_clear_of_the_k_point_error": true, "spin_magnetisation_T": 0.16, "orbital_moments_μB": {"spins along c": {"Ni": 0.102, "Rh2": 0.018}, "spins along a": {"Ni": 0.087, "Rh2": 0.02}}}, "structure": {"cell": {"a": 2.972, "c": 14.789}, "sites": [["Ni", "1a", 0, 0, 0], ["Rh", "1d", 0.5, 0.5, 0.5], ["Rh", "2h", 0.5, 0.5, 0.099], ["Rh", "2h", 0.5, 0.5, 0.2996], ["Al", "2g", 0, 0, 0.1945], ["Al", "2g", 0, 0, 0.3984]], "relaxed_in": "r²SCAN", "starting_structure": "a calculated one from the Alexandria database"}, "ground_state": {"method": "r²SCAN", "program": "dft", "energy_above_hull_meV_per_atom": 23, "magnetic_order": "ferromagnetic", "kind_of_order_is_decided_in_this_method": false}, "notes_on_the_results": {"notes": ["Spin–orbit coupling is added to the collinear state by second variation. In r²SCAN the spin moments within atomic spheres are Ni 1.12, Rh2 0.39 μB. The magnetic atoms are taken to be those of Ni.", "The easy axis is c. Spins at right angles to it, along a, cost 0.099 meV per magnetic atom more, so K = 0.122 MJ/m³, to within about 0.037 from the k-points and how they are summed.", "In meV per magnetic atom, the energy along a less that along c is made of +0.179 from spin–orbit coupling in second variation with smearing, −0.060 from removing the smearing and −0.020 from the dipolar fields between the atoms (without a sample's shape). Half the change in each element's spin–orbit energy is Ni +0.066, Rh +0.119, Al +0.002. That splits what two elements cause together equally between them, and would add up to the first part if second order were exact.", "Orbital moments are means over a site's atoms, projected on orthogonalised (Löwdin) atomic orbitals, in second variation, and positive where parallel to the atom's spin.", "The anisotropy field 2|K|/M would be 1.92 T and the hardness 2.46, but no field, magnetic hardness or energy product is given as a value where μ₀M is under 0.2 T.", "The dipolar part is summed over the spin density of the run without spin–orbit coupling. It leaves out each atom's field on itself, taking an atom to be all the points that lie nearest to it.", "In its projected form, r²SCAN sees the spin density only along the direction that is being tested, so a tilt of the spins away from that direction has no exchange field.", "By the DFT code's own check, the state without spin–orbit coupling may be unstable. No lower one was sought, and it could have another anisotropy.", "The finest k-mesh has 4,056 points. The directions' energies are summed on it by tetrahedra, which have no smearing but converge more slowly with the k-mesh. The density, the spin and orbital moments and the elements' shares have a Gaussian smearing of 0.1 eV. The PAW data and the cutoff, of 528 eV, are the defaults of the DFT code.", "The remaining notes are on the crystal's structure and ground state.", "The magnetic order is undecided, since the lowest states are too close to rank with confidence."]}, "run_times": {"this_property": ["r²SCAN single point (10 atoms, 507 k-points, spin-polarised): 44 s on 4 vCPUs (Intel Xeon).", "NumPy and SciPy, dipolar sum over the spin density: 8 s on 4 vCPUs (Intel Xeon).", "r²SCAN single point with force-theorem magnetic anisotropy, continued from the converged state (10 atoms, 507 k-points, 4,056-point k-mesh for the non-self-consistent bands, spin-polarised): 6.9 min on 4 vCPUs (Intel Xeon).", "Together these used 31 vCPU-minutes."]}}